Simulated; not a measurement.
{"material": "amorphous SiO₂/largely crystalline HfO₂ with an oxide layer of 75% Pb and 25% Ta", "family": "dipole layers between amorphous silica and largely crystalline hafnia", "design": {"dopant": "Pb", "codopant": "Ta", "share": 25}, "added_cations_1e14_per_cm2": {"Pb": 5.44, "Ta": 1.81}, "method": "Learned potentials made this structure. NEP89 quenched the two films, and PET-MAD relaxed them, and then, with every mass set to 25 u, melted the middle of the stack at 5000 K, held it at 3200 K for 4.5 ps, cooled it to 1400 K in 9 ps and then to 100 K, and relaxed it. r²SCAN at 500 eV (PAW, Γ point, dipole correction) then relaxed it for up to 12 steps, towards 0.12 eV/Å. Atoms tagged 0 stayed where the potentials put them, and those tagged 2 moved as one body. The undoped stacks' and crystalline oxides' values were calculated beforehand in the DFT code, with the same PAW files. A threshold shift is the vacuum step of a blank, which is the same stack with a layer of HfO₂, less this stack's.", "check_against_measurements": "This method missed its check: for six elements, differences between mean shifts were 0.32 V off, where 0.25 was allowed and predicting no change gives 0.44. That supports a large change's direction, and not its size. The other quantities are unchecked. No measured shift was compared for Pb.", "limits": "There is no silicon channel, gate metal or fixed charge, and the layer was put at the interface by hand. The potentials have no explicit long-range electrostatics. PET-MAD's energies favour large dipoles more than r²SCAN's do, so it probably exaggerates differences between layers. The slab's free faces can set its gap. The melt's height is fixed by an assumed volume for each oxide, which the added thickness mostly repeats.", "note": "This is one small glass. Its step scatters from glass to glass by 0.6 to 1.2 V, depending on the layer, so only the mean of many is a prediction. A state's shares are as the DFT code divides it among the atoms, and another division would give other shares.", "zero_of_the_shifts": "The blank only adds HfO₂ to HfO₂, which should shift nothing, yet its vacuum step lies 0.26 ± 0.05 V from that of the stack with no layer, for an unknown cause. So the zero of these shifts is unsure by about that much, and those from the blank were mostly more negative than the measured ones.", "threshold_shift_of_all_cells_V": {"mean": -0.718, "standard_error": 0.073, "cells": 128, "mean_from_the_stack_with_no_layer": -0.453}, "r2SCAN": {"vacuum_step_hafnia_less_silica_eV": -0.544, "slab_gap_eV": 3.069, "highest_filled_state_shares": {"O": 0.87, "Si": 0.0, "Hf": 0.03, "Pb": 0.09, "Ta": 0.0}, "lowest_empty_state_shares": {"O": 0.34, "Si": 0.02, "Hf": 0.01, "Pb": 0.62, "Ta": 0.01}, "threshold_shift_V": -1.459, "largest_force_left_eV_per_angstrom": 0.106, "dopants": {"Pb": {"effective_coordination_number": 3.54, "oxygen_bond_angstrom": 2.354, "share_of_its_oxygens_on_Si": 0.22, "share_of_its_oxygens_on_Hf": 0.5}, "Ta": {"effective_coordination_number": 5.09, "oxygen_bond_angstrom": 1.949, "share_of_its_oxygens_on_Si": 0.1, "share_of_its_oxygens_on_Hf": 0.4}}, "Si_O_Si_bridges": 46, "oxygens_on_one_Si": 4, "O_O_bonds": 0}, "structure_from_the_learned_potentials": {"cell_angstrom": [10.5, 10.5, 30.0], "elements": "O O Si O Si Si Si O O O O Si O O O O O O O Si O Si O Si O Si Si O O Si O Si O O O O O Si O O Si O Si Si O O Si O O O O Si Si O O O Si O Si O O O O O O O O Si O Si Si O Hf O O Hf O Hf O O Hf O Hf O O O O O Hf Hf O O Hf O O O O Hf O O Hf O O O O O O O Hf Hf O O O O Hf O Hf O Hf Hf O O Hf Hf Hf O O Hf O O Hf O Hf O O O O Hf O Hf O O O O O O Pb Pb O Pb Pb O O O Pb O Ta O O O Pb Ta O", "tags": "0111000110110110100101010110110110111100010001011111101100011000100111012211111112222121122112112121121111221221212222211222112122222111221121211111111111111111111", "positions_angstrom": [[1.367, 3.552, 9.042], [1.397, 4.652, 11.324], [6.646, 5.271, 9.618], [3.155, 2.635, 10.772], [2.68, 0.043, 7.247], [1.785, 3.06, 7.546], [7.221, 2.867, 5.931], [5.186, 8.29, 12.744], [8.875, 8.846, 10.882], [1.906, 1.447, 7.479], [6.174, 9.646, 11.021], [4.964, 7.184, 11.462], [5.672, 4.278, 8.634], [10.012, 8.634, 13.82], [4.506, 5.707, 11.989], [3.459, 10.0, 8.593], [4.963, 3.08, 12.589], [0.466, 3.497, 6.621], [2.461, 7.602, 8.573], [0.973, 1.946, 13.064], [6.526, 1.433, 5.53], [1.023, 8.163, 13.3], [8.234, 2.994, 7.283], [7.69, 9.9, 10.54], [9.153, 5.465, 6.553], [5.677, 4.538, 12.256], [7.785, 1.034, 13.007], [6.089, 9.77, 6.764], [8.136, 0.702, 11.439], [5.376, 9.912, 12.384], [8.081, 5.749, 8.872], [10.444, 8.476, 10.666], [0.724, 2.12, 11.442], [5.876, 3.805, 6.144], [0.688, 0.535, 13.818], [10.427, 6.822, 10.64], [6.159, 6.697, 10.402], [1.639, 3.222, 10.599], [10.291, 7.312, 7.866], [7.688, 7.738, 7.341], [4.943, 3.433, 7.455], [8.673, 0.374, 14.195], [8.811, 6.591, 7.674], [9.366, 3.856, 6.401], [3.839, 0.305, 6.099], [3.822, 8.044, 10.677], [5.399, 0.698, 6.496], [2.565, 2.214, 13.285], [9.422, 4.86, 12.225], [6.453, 5.059, 13.537], [2.137, 8.56, 14.322], [0.261, 5.702, 11.772], [9.106, 3.797, 13.471], [5.242, 8.067, 8.554], [6.655, 4.319, 10.95], [8.81, 4.688, 14.765], [3.756, 8.474, 9.125], [8.5, 3.417, 5.011], [6.584, 8.789, 7.931], [4.141, 0.468, 12.145], [0.826, 6.534, 13.061], [1.533, 9.385, 6.951], [3.312, 3.668, 7.244], [7.314, 9.8, 8.98], [6.346, 0.314, 13.35], [0.505, 9.265, 9.343], [5.182, 1.82, 7.686], [10.038, 10.093, 14.546], [8.001, 2.638, 13.136], [3.765, 2.072, 12.18], [1.046, 8.33, 8.129], [1.011, 8.863, 11.816], [8.412, 9.691, 23.454], [4.914, 0.627, 24.981], [4.065, 8.544, 16.691], [1.531, 0.254, 19.536], [0.075, 9.41, 19.112], [4.983, 5.461, 19.571], [8.424, 6.896, 21.205], [4.968, 9.455, 21.377], [10.269, 2.78, 20.804], [10.16, 5.559, 23.173], [1.408, 4.44, 23.458], [3.162, 0.303, 23.17], [3.16, 5.55, 23.163], [3.059, 6.684, 19.101], [10.162, 0.308, 23.162], [10.053, 4.393, 19.538], [1.364, 5.368, 19.536], [6.662, 7.026, 24.555], [1.41, 0.625, 24.983], [8.361, 9.166, 17.859], [2.271, 2.645, 17.787], [1.408, 3.067, 24.932], [1.366, 4.518, 17.612], [6.784, 6.735, 19.225], [4.907, 3.069, 24.936], [8.373, 5.498, 19.831], [3.16, 3.025, 22.976], [6.074, 9.211, 19.135], [6.72, 2.739, 20.791], [8.409, 5.879, 24.989], [8.381, 9.384, 21.249], [6.348, 1.478, 19.129], [4.871, 6.949, 20.929], [8.556, 1.763, 20.503], [10.161, 8.282, 22.976], [6.661, 8.28, 22.972], [6.69, 8.176, 20.827], [10.162, 7.029, 24.561], [4.911, 5.877, 24.978], [3.309, 1.558, 19.273], [10.162, 3.032, 22.975], [8.339, 4.15, 21.382], [3.162, 7.024, 24.551], [3.161, 8.276, 22.967], [10.163, 1.775, 24.556], [6.663, 0.308, 23.164], [6.662, 1.773, 24.56], [3.235, 2.808, 20.948], [4.952, 1.649, 21.243], [8.412, 0.626, 24.982], [1.411, 9.69, 23.454], [3.162, 1.774, 24.56], [10.09, 8.224, 20.811], [4.897, 4.197, 21.276], [8.411, 8.321, 24.928], [3.072, 8.041, 20.838], [4.91, 8.318, 24.925], [8.413, 3.067, 24.93], [4.911, 4.436, 23.457], [6.662, 5.555, 23.166], [8.412, 4.442, 23.46], [9.161, 7.012, 16.362], [1.333, 7.455, 17.118], [1.305, 6.932, 20.894], [1.414, 8.319, 24.927], [4.913, 9.69, 23.454], [1.502, 1.599, 21.17], [4.891, 0.228, 19.762], [1.413, 5.878, 24.984], [1.486, 4.201, 21.248], [6.656, 3.028, 22.979], [1.375, 9.428, 21.315], [3.104, 5.867, 15.572], [4.833, 5.853, 17.535], [4.824, 4.318, 15.681], [0.641, 5.422, 15.67], [0.046, 3.056, 13.794], [6.507, 8.009, 17.3], [3.007, 10.37, 15.583], [3.184, 9.485, 19.441], [1.884, 0.642, 17.398], [10.286, 9.78, 16.095], [7.901, 6.647, 14.221], [3.183, 4.094, 19.306], [9.987, 8.288, 17.425], [6.701, 4.24, 19.384], [0.463, 1.996, 18.982], [3.454, 2.724, 16.293], [8.441, 0.983, 18.305], [3.216, 6.971, 17.073], [9.882, 6.93, 19.049]]}, "structure_after_r2SCAN": {"cell_angstrom": [10.5, 10.5, 30.0], "elements": "O O Si O Si Si Si O O O O Si O O O O O O O Si O Si O Si O Si Si O O Si O Si O O O O O Si O O Si O Si Si O O Si O O O O Si Si O O O Si O Si O O O O O O O O Si O Si Si O Hf O O Hf O Hf O O Hf O Hf O O O O O Hf Hf O O Hf O O O O Hf O O Hf O O O O O O O Hf Hf O O O O Hf O Hf O Hf Hf O O Hf Hf Hf O O Hf O O Hf O Hf O O O O Hf O Hf O O O O O O Pb Pb O Pb Pb O O O Pb O Ta O O O Pb Ta O", "tags": "0111000110110110100101010110110110111100010001011111101100011000100111012211111112222121122112112121121111221221212222211222112122222111221121211111111111111111111", "positions_angstrom": [[1.367, 3.552, 9.042], [1.489, 4.652, 11.322], [6.653, 5.27, 9.623], [3.203, 2.621, 10.747], [2.68, 0.043, 7.247], [1.785, 3.06, 7.546], [7.221, 2.867, 5.931], [5.21, 8.29, 12.746], [8.9, 8.802, 10.856], [1.906, 1.447, 7.479], [6.238, 9.612, 11.047], [4.984, 7.181, 11.475], [5.672, 4.278, 8.634], [10.104, 8.599, 13.85], [4.572, 5.702, 12.03], [3.459, 10.0, 8.593], [5.027, 3.075, 12.568], [0.466, 3.497, 6.621], [2.461, 7.602, 8.573], [1.048, 1.938, 13.066], [6.526, 1.433, 5.53], [1.118, 8.17, 13.3], [8.234, 2.994, 7.283], [7.734, 9.88, 10.538], [9.153, 5.465, 6.553], [5.749, 4.534, 12.281], [7.867, 1.009, 13.02], [6.089, 9.77, 6.764], [8.201, 0.67, 11.444], [5.431, 9.909, 12.396], [8.081, 5.749, 8.872], [10.48, 8.456, 10.677], [0.774, 2.124, 11.446], [5.876, 3.805, 6.144], [0.728, 0.525, 13.791], [10.491, 6.805, 10.654], [6.152, 6.693, 10.38], [1.688, 3.218, 10.599], [10.291, 7.312, 7.866], [7.688, 7.738, 7.341], [4.943, 3.433, 7.455], [8.724, 0.299, 14.2], [8.811, 6.591, 7.674], [9.366, 3.856, 6.401], [3.839, 0.305, 6.099], [3.836, 8.025, 10.673], [5.399, 0.698, 6.496], [2.642, 2.188, 13.269], [9.53, 4.851, 12.271], [6.562, 5.033, 13.543], [2.238, 8.609, 14.296], [0.355, 5.697, 11.795], [9.219, 3.788, 13.516], [5.242, 8.067, 8.554], [6.7, 4.322, 10.948], [8.921, 4.671, 14.815], [3.756, 8.474, 9.125], [8.5, 3.417, 5.011], [6.584, 8.789, 7.931], [4.217, 0.468, 12.102], [0.961, 6.54, 13.051], [1.533, 9.385, 6.951], [3.312, 3.668, 7.244], [7.314, 9.8, 8.98], [6.404, 0.322, 13.349], [0.505, 9.265, 9.343], [5.182, 1.82, 7.686], [10.119, 10.069, 14.563], [8.133, 2.607, 13.163], [3.834, 2.066, 12.156], [1.046, 8.33, 8.129], [1.047, 8.869, 11.811], [8.531, 9.791, 23.561], [5.033, 0.726, 25.088], [4.164, 8.645, 16.77], [1.643, 0.35, 19.634], [0.181, 9.518, 19.196], [5.093, 5.558, 19.674], [8.544, 6.989, 21.315], [5.081, 9.547, 21.482], [10.387, 2.892, 20.92], [10.279, 5.658, 23.28], [1.527, 4.539, 23.565], [3.281, 0.403, 23.276], [3.28, 5.65, 23.27], [3.166, 6.798, 19.199], [10.281, 0.408, 23.268], [10.175, 4.516, 19.658], [1.488, 5.469, 19.657], [6.781, 7.126, 24.662], [1.529, 0.725, 25.089], [8.478, 9.308, 17.886], [2.368, 2.76, 17.888], [1.527, 3.167, 25.039], [1.47, 4.648, 17.697], [6.888, 6.838, 19.335], [5.026, 3.168, 25.043], [8.483, 5.6, 19.942], [3.279, 3.124, 23.083], [6.198, 9.32, 19.244], [6.831, 2.844, 20.903], [8.528, 5.978, 25.095], [8.496, 9.485, 21.332], [6.463, 1.588, 19.243], [4.97, 7.044, 21.024], [8.685, 1.867, 20.601], [10.28, 8.381, 23.082], [6.78, 8.38, 23.078], [6.804, 8.277, 20.936], [10.281, 7.128, 24.667], [5.03, 5.977, 25.084], [3.434, 1.665, 19.359], [10.281, 3.132, 23.081], [8.455, 4.24, 21.482], [3.281, 7.123, 24.658], [3.28, 8.376, 23.074], [10.282, 1.875, 24.663], [6.782, 0.407, 23.271], [6.781, 1.873, 24.666], [3.348, 2.9, 21.057], [5.063, 1.741, 21.364], [8.532, 0.725, 25.089], [1.53, 9.79, 23.56], [3.281, 1.873, 24.667], [10.204, 8.336, 20.917], [5.008, 4.292, 21.363], [8.53, 8.42, 25.035], [3.184, 8.15, 20.95], [5.03, 8.418, 25.032], [8.532, 3.167, 25.037], [5.03, 4.535, 23.564], [6.781, 5.654, 23.273], [8.531, 4.542, 23.567], [9.25, 7.075, 16.476], [1.451, 7.593, 17.194], [1.415, 7.031, 20.994], [1.533, 8.418, 25.033], [5.032, 9.789, 23.56], [1.619, 1.693, 21.276], [5.005, 0.332, 19.879], [1.532, 5.977, 25.09], [1.613, 4.3, 21.359], [6.775, 3.128, 23.086], [1.484, 9.531, 21.409], [3.197, 5.98, 15.65], [4.928, 5.93, 17.623], [4.889, 4.422, 15.748], [0.764, 5.546, 15.761], [0.164, 3.057, 13.829], [6.619, 8.12, 17.402], [3.005, 10.437, 15.668], [3.302, 9.593, 19.552], [1.978, 0.744, 17.497], [10.425, 9.806, 16.11], [8.001, 6.624, 14.353], [3.278, 4.192, 19.402], [10.078, 8.373, 17.526], [6.817, 4.338, 19.493], [0.596, 2.129, 19.089], [3.489, 2.853, 16.34], [8.557, 1.124, 18.411], [3.323, 7.072, 17.167], [9.975, 7.06, 19.142]]}, "run_times": ["melt and quench of 2 cells with the learned potential PET-MAD, 64 runs (163 atoms): 2,686 to 6,185 s each on 4 vCPUs (AMD EPYC).", "r²SCAN relaxation, 128 runs (163 atoms): 104 to 767 s each on 16 vCPUs (AMD EPYC, Intel Xeon).", "HSE06 single point, 4 runs (163 atoms): 394 to 766 s each on 16 vCPUs (AMD EPYC, Intel Xeon)."]}